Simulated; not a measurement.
{"formula": "GaAlSb2", "space_group": "P-4m2", "property": "a dopant's or impurity's charge states, levels and formation energy", "of": {"defect": "Mo on Ga's site"}, "series": ["Guests on Ga's site in GaAlSb2 (P-4m2)", "Mo on Ga's site in different crystals"], "results": {"r²SCAN+rVV10": {"method": {"name": "r²SCAN+rVV10 supercell at one k-point, searched from several starting structures in PBEsol, corrected for its size, and set against HSE06's band edges, with the energies of the states that are stable or nearly so from a larger supercell of 96 atoms at four k-points", "program": "VASP 6.6.1 for the supercells and the alignment of the band edges, and our DFT code for the host's permittivities, gap in HSE06 and competing phases, with our own scripts for the search, the relaxations and the size correction", "known_error": "As it's run here, against 33 measured levels of 4d and 5d metals on a site (21 in Si or Ge), this method was 0.18 eV off on average, or 14% of the gap (35% at worst), and mostly too high, where guessing mid-gap is 26% off. Any that it didn't find in the gap (5) count as at its edge. That passed our mark. The tests of the method as it's run here weren't blind: the calculation, and our rules for which values count, were refined after results on those cases had been seen, though nothing was fitted to them. Formation energies were checked only for 8 interstitial 3d metals in Si, and were 0.43 eV (16%) from measured ones on average, and mostly too low.", "formation_energies": "They are VASP's, all lowered by 0.01 eV, which is our DFT code's difference from it on single points at a charge of +1, each with its own elements. That is because VASP's PAW files here are lighter."}, "values": {"host_band_gap_in_HSE06_eV": 1.09, "stable_charges": [1, 0, -1], "transition_levels": [{"charges": "+1/0", "above_valence_band_eV": 0.65, "below_conduction_band_eV": 0.45}, {"charges": "0/-1", "above_valence_band_eV": 1.02, "below_conduction_band_eV": 0.07}], "formation_energy_with_fermi_level_at_valence_band_top_eV": {"+1": 2.23, "0": 2.88, "-1": 3.9, "-2": 5.47}, "formation_energy_with_fermi_level_in_mid_gap_eV": 2.78, "growth_for_these_energies": {"favours_the_defect": "most", "chemical_potentials_from_elements_at_0_K_eV": {"Mo": -0.18, "Ga": -0.41}, "in_equilibrium_with": ["elemental Sb", "solid GaSb from the Materials Project", "solid AlSb from the Materials Project", "solid Mo₃Al from the Materials Project"]}, "unpaired_electrons": {"+1": 2, "0": null, "-1": null}, "capture_of_a_carrier": {"check_of_the_relaxation_energy": {"method": "r²SCAN+rVV10 in VASP, on its own structures, corrected for each cell's size", "in_the_first_supercell_at_one_k_point_eV": 0.14, "in_96_atoms_with_four_k_points_eV": 0.15}, "charge_before": 0, "captures": "hole", "zero_phonon_line_eV": 0.65, "relaxation_energy_eV": 0.14, "mean_phonon_energy_meV": 18, "huang_rhys_factor": 8.2, "classical_barrier_to_nonradiative_capture_eV": 0.44, "emission_peak_if_radiative_eV": 0.5, "emission_width_at_300_K_eV": 0.21}}, "bader_charges": {"method": "Bader's partition of r²SCAN+rVV10's density in our DFT code, on VASP's structures and spins, in units of e. They are usually much smaller than formal charges.", "by_the_cell's_charge": {"+1": {"guest": 0.6, "atom_that_it_replaces": 0.4, "nearest_neighbours": [{"element": "Sb", "count": 4, "mean_charge": -1.08, "in_the_perfect_crystal": -1.12}]}, "0": {"guest": 0.57, "atom_that_it_replaces": 0.4, "nearest_neighbours": [{"element": "Sb", "count": 4, "mean_charge": -1.16, "in_the_perfect_crystal": -1.12}]}, "−1": {"guest": 0.49, "atom_that_it_replaces": 0.4, "nearest_neighbours": [{"element": "Sb", "count": 4, "mean_charge": -1.23, "in_the_perfect_crystal": -1.12}]}}}, "second_code": {"method": "Our DFT code repeated the stable states in r²SCAN+rVV10 as single points on VASP's structures and spins, with its own PAW files and its own energies of the elements. It then searched each for a lower electronic state, with the spin free and the atoms held. The structures, the band edges, any change in a larger supercell and any hydrogen-like estimate are taken from the first calculation, so those aren't checked.", "levels_above_valence_band": {"(+1/0)": {"VASP_eV": 0.65, "dft_eV": 0.65, "difference_as_percent_of_the_gap": 0.3}, "(0/−1)": {"VASP_eV": 1.02, "dft_eV": 1.02, "difference_as_percent_of_the_gap": 0.4}}, "formation_energy_from_the_elements_in_mid_gap": {"VASP_eV": 3.03, "dft_eV": 3.02, "difference_as_percent": -0.3}, "search_by_charge": {"+1": "It found no state more than 0.05 eV lower.", "0": "It found no state more than 0.05 eV lower.", "−1": "It found no state more than 0.05 eV lower."}}}, "HSE06": {"method": {"name": "HSE06 supercell at one k-point, with the atoms relaxed from where r²SCAN+rVV10 left them after a search in PBEsol, and corrected for its size, with r²SCAN+rVV10's changes of energy in a larger supercell of 96 atoms at four k-points", "program": "Our DFT code, after the semilocal runs in VASP 6.6.1, with our own scripts for the search, the relaxations and the size correction", "known_error": "As it's run here, against 33 measured levels of 4d and 5d metals on a site (21 in Si or Ge), this method was 0.12 eV off on average, or 10% of the gap (32% at worst), and mostly too high, where guessing mid-gap is 26% off. Any that it didn't find in the gap (6) count as at its edge. That passed our mark. The tests of the method as it's run here weren't blind: the calculation, and our rules for which values count, were refined after results on those cases had been seen, though nothing was fitted to them."}, "values": {"host_band_gap_eV": 1.09, "stable_charges": [1, 0, -1], "transition_levels": [{"charges": "+1/0", "above_valence_band_eV": 0.47, "below_conduction_band_eV": 0.62}, {"charges": "0/-1", "above_valence_band_eV": 0.89, "below_conduction_band_eV": 0.2}], "capture_of_a_carrier": {"charge_before": 1, "captures": "electron", "zero_phonon_line_eV": 0.62, "relaxation_energy_eV": 0.15, "mean_phonon_energy_meV": 19, "huang_rhys_factor": 8.1, "classical_barrier_to_nonradiative_capture_eV": 0.36, "emission_peak_if_radiative_eV": 0.47, "emission_width_at_300_K_eV": 0.21}}}, "DD-RSH-CAM": {"method": {"name": "DD-RSH-CAM supercell at one k-point, with the atoms relaxed from where r²SCAN+rVV10 left them after a search in PBEsol, and corrected for its size, with r²SCAN+rVV10's changes of energy in a larger supercell of 96 atoms at four k-points", "program": "Our DFT code, after the semilocal runs in VASP 6.6.1, with our own scripts for the search, the relaxations and the size correction", "known_error": "As it's run here, against 31 measured levels of 4d and 5d metals on a site (21 in Si or Ge), this method was 0.17 eV off on average, or 13% of the gap (32% at worst), and mostly too high, where guessing mid-gap is 25% off. Any that it didn't find in the gap (6) count as at its edge. That passed our mark. It gave no value for 2 more. The tests of the method as it's run here weren't blind: the calculation, and our rules for which values count, were refined after results on those cases had been seen, though nothing was fitted to them."}, "values": {"host_band_gap_eV": 1.16, "stable_charges": [1, 0, -1], "transition_levels": [{"charges": "+1/0", "above_valence_band_eV": 0.44, "below_conduction_band_eV": 0.72}, {"charges": "0/-1", "above_valence_band_eV": 0.88, "below_conduction_band_eV": 0.28}], "capture_of_a_carrier": {"charge_before": 1, "captures": "electron", "zero_phonon_line_eV": 0.72, "relaxation_energy_eV": 0.17, "mean_phonon_energy_meV": 18, "huang_rhys_factor": 9.2, "classical_barrier_to_nonradiative_capture_eV": 0.47, "emission_peak_if_radiative_eV": 0.56, "emission_width_at_300_K_eV": 0.22}}}}, "formation_energy_from_the_elements_in_mid_gap": {"about": "The guest comes from its element at 0 K, and any atom that it replaces returns to its own, so no compound limits their chemical potentials. The Fermi level is in the middle of HSE06's gap, and each method has its own lowest charge there. The elements have r²SCAN's structures and magnetic orders in each method, but for weak moments and moves worth under 0.05 eV, and any change that r²SCAN found in a larger supercell is added in each. Unless it's noted otherwise, the r²SCAN and rev-vdW-DF2 values are VASP's, shifted by our DFT code's difference from it on single points in r²SCAN. The HSE06 value comes from the same code and supercells as its levels, with no dispersion forces. The rev-vdW-DF2 value comes from single points in VASP on r²SCAN's structures and spins, at each charge within 0.5 eV of the lowest in r²SCAN. HSE06's and rev-vdW-DF2's formation energies haven't been checked against measurements. The charge in mid-gap is +1 in r²SCAN+rVV10, 0 in HSE06, +1 in rev-vdW-DF2. HSE06's value rests on elemental Mo, and a hybrid is poorly suited to a metal with partly filled d bands.", "r²SCAN+rVV10": {"program": "VASP, shifted towards our DFT code", "charge": 1, "energy_eV": 3.02}, "HSE06": {"program": "our DFT code", "charge": 0, "energy_eV": 3.1, "by_charge_with_fermi_level_at_valence_band_top_eV": {"+1": 2.62, "0": 3.1, "−1": 3.99}}, "rev-vdW-DF2": {"program": "VASP, shifted towards our DFT code", "charge": 1, "energy_eV": 3.26}, "agreement": {"on_the_sign": "they agree", "spread_eV": 0.24, "spread_as_percent_of_the_mean_size": 8}}, "explaining_quantities": {"about": "These are for the first supercell, and the charges that came out stable, except those whose energy is only an estimate. Each functional relaxes from the last one's structure, and stops once it's predicted to gain under 8 meV more (16 in r²SCAN, after its first step), so distances may be a few hundredths of an Å off its own minimum, or still the last one's. One k-point can split bonds that should be equal, by as much as 6% for a soft centre in a narrow gap, and so a splitting of that size doesn't show a real distortion. A guest's move off its site may be false too. Orbitals are Kohn–Sham ones at the supercell's one k-point, which misses the band edges, and count from that functional's own valence-band top with no correction for the cell's charge, so they aren't transition levels. The nearest atoms needn't all be bonded.", "host_band_edges_on_r²SCAN+rVV10's_structure_with_the_mean_potentials_aligned": {"r²SCAN+rVV10": {"valence_band_top_eV": 0.0, "conduction_band_bottom_eV": 0.73}, "HSE06": {"valence_band_top_eV": -0.23, "conduction_band_bottom_eV": 0.86}}, "host_static_permittivity_in_r²SCAN_principal_values": [13.6, 13.6, 13.6], "r²SCAN+rVV10": {"moments_and_shares": "within VASP's atomic spheres", "nearest_atoms_of_the_replaced_atom_Å": {"Sb": [2.65, 2.65, 2.65, 2.65]}, "by_charge": {"+1": {"nearest_atoms_Å": {"Sb": [2.68, 2.68, 2.68, 2.69]}, "guest_off_its_site_Å": 0.07, "largest_move_of_a_host_atom_Å": 0.09, "the_cell's_moment_μB": 2, "moment_on_the_guest_μB": 1.91, "highest_filled_orbital": {"eV": -0.33, "percent_on_the_guest": 7}, "lowest_empty_orbital": {"eV": 0.64, "percent_on_the_guest": 53}}, "0": {"is_settled": false, "nearest_atoms_Å": {"Sb": [2.7, 2.7, 2.71, 2.71]}, "guest_off_its_site_Å": 0.14, "largest_move_of_a_host_atom_Å": 0.15, "the_cell's_moment_μB": 3, "moment_on_the_guest_μB": 2.4, "highest_filled_orbital": {"eV": 0.38, "percent_on_the_guest": 51}, "lowest_empty_orbital": {"eV": 0.82, "percent_on_the_guest": 57}}, "-1": {"is_settled": false, "nearest_atoms_Å": {"Sb": [2.72, 2.72, 2.72, 2.72]}, "guest_off_its_site_Å": 0.03, "largest_move_of_a_host_atom_Å": 0.11, "the_cell's_moment_μB": 4, "moment_on_the_guest_μB": 2.85, "highest_filled_orbital": {"eV": 0.6, "percent_on_the_guest": 56}, "lowest_empty_orbital": {"eV": 1.11, "percent_on_the_guest": 55}}}}, "HSE06": {"moments_and_shares": "Hirshfeld's and Voronoi's, in our DFT code", "nearest_atoms_of_the_replaced_atom_Å": {"Sb": [2.65, 2.65, 2.66, 2.66]}, "by_charge": {"+1": {"nearest_atoms_Å": {"Sb": [2.67, 2.67, 2.67, 2.67]}, "guest_off_its_site_Å": 0.06, "largest_move_of_a_host_atom_Å": 0.07, "the_cell's_moment_μB": 2, "moment_on_the_guest_μB": 2.01, "highest_filled_orbital": {"eV": -0.36, "percent_on_the_guest": 4}, "lowest_empty_orbital": {"eV": 0.92, "percent_on_the_guest": 34}}, "0": {"nearest_atoms_Å": {"Sb": [2.7, 2.7, 2.7, 2.7]}, "guest_off_its_site_Å": 0.14, "largest_move_of_a_host_atom_Å": 0.16, "the_cell's_moment_μB": 3, "moment_on_the_guest_μB": 2.58, "highest_filled_orbital": {"eV": 0.23, "percent_on_the_guest": 29}, "lowest_empty_orbital": {"eV": 1.13, "percent_on_the_guest": 40}}, "-1": {"nearest_atoms_Å": {"Sb": [2.71, 2.71, 2.72, 2.73]}, "guest_off_its_site_Å": 0.05, "largest_move_of_a_host_atom_Å": 0.1, "the_cell's_moment_μB": 4, "moment_on_the_guest_μB": 3.1, "highest_filled_orbital": {"eV": 0.5, "percent_on_the_guest": 35}, "lowest_empty_orbital": {"eV": 1.44, "percent_on_the_guest": 38}}}}, "DD-RSH-CAM": {"moments_and_shares": "Hirshfeld's and Voronoi's, in our DFT code", "nearest_atoms_of_the_replaced_atom_Å": {"Sb": [2.66, 2.66, 2.66, 2.66]}, "by_charge": {"+1": {"nearest_atoms_Å": {"Sb": [2.67, 2.67, 2.67, 2.67]}, "guest_off_its_site_Å": 0.07, "largest_move_of_a_host_atom_Å": 0.07, "the_cell's_moment_μB": 2, "moment_on_the_guest_μB": 2.17, "highest_filled_orbital": {"eV": -0.34, "percent_on_the_guest": 4}, "lowest_empty_orbital": {"eV": 0.92, "percent_on_the_guest": 33}}, "0": {"nearest_atoms_Å": {"Sb": [2.7, 2.7, 2.7, 2.7]}, "guest_off_its_site_Å": 0.15, "largest_move_of_a_host_atom_Å": 0.16, "the_cell's_moment_μB": 3, "moment_on_the_guest_μB": 2.7, "highest_filled_orbital": {"eV": 0.18, "percent_on_the_guest": 26}, "lowest_empty_orbital": {"eV": 1.14, "percent_on_the_guest": 38}}, "-1": {"nearest_atoms_Å": {"Sb": [2.7, 2.71, 2.73, 2.73]}, "guest_off_its_site_Å": 0.04, "largest_move_of_a_host_atom_Å": 0.1, "the_cell's_moment_μB": 4, "moment_on_the_guest_μB": 3.2, "highest_filled_orbital": {"eV": 0.45, "percent_on_the_guest": 32}, "lowest_empty_orbital": {"eV": 1.46, "percent_on_the_guest": 36}}}}}, "structure": {"host": {"relaxed_in": "r²SCAN+rVV10", "relaxed_by": "our DFT code", "cell": {"a": 4.338, "c": 6.129}, "sites": [["Ga", "1a", 0, 0, 0], ["Al", "1c", 0.5, 0.5, 0.5], ["Sb", "2g", 0, 0.5, 0.2487]], "starting_structure": "an ordered model of a disordered alloy, made by putting other elements into a structure from the Materials Project or the Crystallography Open Database and relaxing it with the learned potential PET-OMat"}, "defect_in_r²SCAN+rVV10": {"supercell_vectors_Å": [[-4.338, -8.677, -6.129], [4.338, -8.677, 6.129], [-8.677, 4.338, 6.129]], "the_16_nearest_atoms_from_the_guest_by_charge_Å": {"+1": [["Sb", 2.16, -0.01, -1.59], ["Sb", 0.0, 2.25, 1.47], ["Sb", -2.17, 0.0, -1.57], ["Sb", -0.01, -2.26, 1.46], ["Al", 2.19, -2.17, 3.0], ["Al", 2.19, 2.17, 3.0], ["Al", -2.2, 2.16, 3.01], ["Al", -2.2, -2.19, 3.01], ["Ga", 4.35, -0.02, -0.04], ["Ga", -4.38, 0.0, -0.04], ["Ga", 0.01, 4.39, -0.12], ["Al", -2.15, 2.19, -3.15], ["Al", -2.16, -2.19, -3.15], ["Al", 2.15, -2.2, -3.15], ["Al", 2.17, 2.18, -3.15], ["Ga", 0.0, -4.41, -0.13]], "0, not settled": [["Sb", -0.19, 2.19, 1.58], ["Sb", -0.19, -2.21, 1.55], ["Sb", 2.08, -0.03, -1.73], ["Sb", -2.21, -0.04, -1.56], ["Ga", 4.16, -0.01, -0.04], ["Al", 2.04, 2.18, 3.04], ["Al", 2.03, -2.2, 3.04], ["Ga", -0.11, 4.29, -0.06], ["Ga", -0.13, -4.34, -0.06], ["Al", 2.07, 2.17, -3.19], ["Ga", -4.41, -0.05, -0.07], ["Al", 2.06, -2.23, -3.2], ["Al", -2.28, 2.14, -3.12], ["Al", -2.35, 2.18, 3.09], ["Al", -2.28, -2.21, -3.13], ["Al", -2.35, -2.22, 3.08]], "-1, not settled": [["Sb", 0.01, 2.16, 1.65], ["Sb", 0.02, -2.16, 1.66], ["Sb", -2.24, 0.01, -1.54], ["Sb", 2.25, 0.01, -1.53], ["Ga", 0.02, -4.28, 0.05], ["Ga", 0.0, 4.29, 0.05], ["Al", -2.19, -2.16, -3.05], ["Al", -2.19, 2.16, -3.06], ["Al", 2.2, -2.16, -3.05], ["Al", 2.2, 2.17, -3.06], ["Ga", -4.36, 0.0, 0.01], ["Ga", 4.37, 0.02, 0.02], ["Al", -2.17, -2.19, 3.14], ["Al", -2.17, 2.21, 3.13], ["Al", 2.19, -2.19, 3.14], ["Al", 2.18, 2.22, 3.13]]}}}, "notes": {"on all the methods": ["Charges from +3 to −3 were calculated, in a supercell of 48 atoms whose images lie 11.5 Å apart. There, at one mean-value k-point, away from Γ, VASP relaxed 47 defect structures with PBEsol, and then, with r²SCAN+rVV10, the best at each charge that the defect held. A relaxation stops, often at its first step in the second functional, once it is predicted to gain under 4 meV more in the first or 8 meV in the second (16 after its first step), and that gain is counted. One that runs out of steps may have up to 50 meV left. The size correction (after Kumagai and Oba) uses a static permittivity of 13.6. Of the structures in PBEsol, 16 began from random distortions, at charges of +1, 0, −1 and −2. Where PBEsol left other forms near the best there, the lowest few were relaxed in r²SCAN+rVV10 too. That stage found no clearly lower state that is counted. Afterwards the best structure was relaxed again in r²SCAN+rVV10 with another net moment: 4 μB at −1, 5 μB at −2 and 4 μB at −3. Such starting structures were picked by the spins that a hybrid or a second code had found in a first pass, by close d orbitals, or by the next charge's new spin. That gave a lower state, in the first supercell by 0.10 eV at −1 (from 0 to 4 μB) and 0.04 eV at −2 (from 3 to 5 μB).", "Only the nearest neighbours are listed, so longer bonds may be left out.", "Every value leaves out spin–orbit coupling, which in r²SCAN+rVV10 narrows the host's gap by 0.21 eV (28%).", "The host was relaxed with its symmetry kept. On a coarser k-mesh that both codes took, VASP's gap with the supercell's PAW files differs from our DFT code's in HSE06 by +0.032 eV (+2.9%), and in DD-RSH-CAM by +0.132 eV (+11.2%). The conduction-band bottom is set by our DFT code's gap, so depths below it from VASP's cells would change by as much against VASP's own.", "DD-RSH-CAM's share of exact exchange comes from the electronic permittivity in r²SCAN, and wasn't made self-consistent. Fitted to the screening in the random-phase approximation on r²SCAN's bands, its inverse range is 1.15 Å⁻¹.", "The search can still miss a lower structure. In 91 settled defects of a random sample, twelve further random starting structures at each charge that they held lowered the least energy at some Fermi level by over 0.1 eV in 11, in r²SCAN's first supercell. The median of those falls was 0.4 eV (17% of the gap), and the largest 1.9 eV. Counting unstable charges too, 27 of 424 states fell by over 0.1 eV. This record's values include no such further random structures.", "To scale any error here, 0.1 eV is 9.1% of this crystal's gap in HSE06. The tests and other runs of ours that the methods' notes cite mostly used earlier builds of the programs."], "on r²SCAN+rVV10": ["Aligned by the mean electrostatic potential, HSE06's valence-band top lies 0.23 eV below r²SCAN+rVV10's, and its conduction-band bottom 0.13 eV above r²SCAN+rVV10's, whose gap is 0.73 eV with the supercell's settings. Unless it is said below, a deep level stays put while those edges move, so its depth changes by that edge's shift.", "With r²SCAN+rVV10, VASP also relaxed the states that are stable or nearly so in a larger supercell, of 96 atoms whose images lie 15.0 Å apart, and corrected them likewise. That changed their energies by +0.14 eV at +1, +0.15 eV at 0 and +0.15 eV at −1. In that cell they and the perfect crystal were last relaxed with four k-points in place of one, which by itself changed their energies by up to 0.12 eV. The results include those changes, while the structures and the relaxation that follows a capture are the first cell's. Any other charge takes the change of the nearest one that was repeated. Counting from the valence-band top, the first cell alone gave (+1/0) at 0.63 eV; (0/−1) at 1.02 eV. A still larger cell might move the formation energy by up to as much again, either way.", "At a charge of +1, with two unpaired electrons and 85% of the atoms' spin on one Mo, it has 4 Sb at 2.68 Å, where Ga had 4 Sb at 2.65 Å. At a charge of 0, with three unpaired electrons and 86% of the atoms' spin on one Mo, it has 4 Sb at 2.70 Å, where Ga had 4 Sb at 2.65 Å. At a charge of −1, with four unpaired electrons and 86% of the atoms' spin on one Mo, it has 4 Sb at 2.72 Å, where Ga had 4 Sb at 2.65 Å.", "These energies put the crystal 4 meV per atom above its competing phases of other formulas, which is within the functional's error, so it is taken as level with them, which narrows the chemical potentials' range or fixes them.", "At a charge of 0 the defect can capture a hole from the valence-band top, which frees 0.65 eV. The atoms then move, by 4.0 amu^½ Å in mass-weighted distance, and give 0.14 eV to phonons, so the emission peaks at 0.50 eV. By the forces that set off that motion, the phonons' mean energy is 18 meV, and so the Huang–Rhys factor is 8.2. That makes the band 0.12 eV wide at half its height in the cold, and 0.21 eV at 300 K. The two states' parabolas cross 0.44 eV up, which is the classical barrier to capture without light. Any error in HSE06's gap passes into these energies. Stiff modes rule the phonons' mean energy, so the Huang–Rhys factor is a lower bound. This isn't the light of a transition within Mo's own d or f shells, which wasn't calculated. In our tests of an earlier version of this method in GaN, emission peaks were 0.15 to 0.9 eV too low, or 4 to 26% of its gap.", "Where Mo has a partly filled d or f shell, its levels are less sure, since r²SCAN misplaces such a shell. The spin isn't settled, since in the first supercell, with one unpaired electron the charge of 0 lies only about 0.04 eV higher than with three; and with no unpaired electrons the charge of −1 lies only about 0.10 eV higher than with four.", "With the Fermi level at the valence-band top, the formation energy is 3.67 eV at a charge of +3 and 7.62 eV at −3. By these runs those charges are never stable, and in a larger cell the defect may not keep them.", "At a charge of −2, where it isn't stable, the last carriers may be the band's own, which only so small a cell holds near the defect. The level (0/−1) lies inside r²SCAN's own conduction band, and would leave the gap if it moved with that edge to HSE06's. The level (0/−1) lies so near the conduction-band bottom that the charge −1 may not be stable.", "The chemical potentials rest on energies at 0 K in r²SCAN+rVV10, by our DFT code, of the elements, the host and any competing phases, each relaxed within its symmetry and searched for lower magnetic states in small cells. Those phases were picked from lists of known and predicted crystals by earlier calculations and learned potentials' estimates, so one may have been missed. Unmeasured cells that seem to be only the host with a little of the guest weren't counted."], "on HSE06": ["Our DFT code then relaxed the perfect cell and eleven of the defect's structures in HSE06, on the same lattice but without dispersion forces. The perfect cell's atoms moved by up to 0.01 Å, which gained 0.00 eV, and the defect's structures were given the same moves beforehand. The valence-band top and the gap of 1.09 eV are HSE06's by our DFT code for the crystal's own cell, whose atoms were relaxed likewise, but on a k-mesh and with its symmetry kept. That hardly changed the gap.", "At each structure's end our DFT code searched for a lower electronic state, with the net spin free. The atoms were held in that search, so it can miss a state that is lower only once they have moved. At a charge of +3 it found a state 0.34 eV lower, with a net moment of 2.0 μB, which isn't counted, since a carrier is in a band or a wide orbital there, which gains too much by exchange with itself in so small a cell.", "With r²SCAN+rVV10, VASP also relaxed the states that are stable or nearly so in a larger supercell, of 96 atoms whose images lie 15.0 Å apart, and corrected them likewise. That changed their energies by +0.14 eV at +1, +0.15 eV at 0 and +0.15 eV at −1. In that cell they and the perfect crystal were last relaxed with four k-points in place of one, which by itself changed their energies by up to 0.12 eV. HSE06 wasn't run in that cell, and its energies at those charges are given the same changes. Any other charge takes the change of the nearest one that was repeated.", "As the Fermi level rises through the gap, the defect's charge goes from +1 to 0, then −1. (+1/0) lies 0.47 eV above the valence-band top and 0.62 eV below the conduction-band bottom. (0/−1) lies 0.89 eV above the valence-band top and 0.20 eV below the conduction-band bottom.", "Counting from the valence-band top, the study from r²SCAN+rVV10's energies, in the same gap, has (+1/0) at 0.65 eV; (0/−1) at 1.02 eV.", "At a charge of +1, with two unpaired electrons and 90% of the atoms' spin on one Mo, it has 4 Sb at 2.67 Å, where Ga had 4 Sb at 2.65 Å. At a charge of 0, with three unpaired electrons and 85% of the atoms' spin on one Mo, it has 4 Sb at 2.70 Å, where Ga had 4 Sb at 2.65 Å. At a charge of −1, with four unpaired electrons and 77% of the atoms' spin on one Mo, it has 4 Sb at 2.72 Å, where Ga had 4 Sb at 2.65 Å.", "The defect's own relaxation in HSE06 gained 0.03 eV at +3, 0.01 eV at +1, 0.01 eV at 0, 0.01 eV at −1, 0.01 eV at −2 and 0.01 eV at −3.", "At a charge of +1 the defect can capture an electron from the conduction-band bottom, which frees 0.62 eV. The atoms then move, by 4.1 amu^½ Å in mass-weighted distance, and give 0.15 eV to phonons, so the emission peaks at 0.47 eV. By the forces that set off that motion, the phonons' mean energy is 19 meV, and so the Huang–Rhys factor is 8.1. That makes the band 0.13 eV wide at half its height in the cold, and 0.21 eV at 300 K. The two states' parabolas cross 0.36 eV up, which is the classical barrier to capture without light. Any error in HSE06's gap passes into these energies. Stiff modes rule the phonons' mean energy, so the Huang–Rhys factor is a lower bound. This isn't the light of a transition within Mo's own d or f shells, which wasn't calculated. This hybrid's light, as it's calculated here, wasn't checked against measurement.", "Where Mo has a partly filled d or f shell, its levels are less sure, since its starting structures and spins come from semilocal functionals, and a hybrid too can misplace such a shell."], "on DD-RSH-CAM": ["Our DFT code then relaxed the perfect cell and eleven of the defect's structures in DD-RSH-CAM, on the same lattice but without dispersion forces. The perfect cell's atoms moved by up to 0.02 Å, which gained 0.02 eV, and the defect's structures were given the same moves beforehand. The valence-band top and the gap of 1.16 eV are DD-RSH-CAM's by our DFT code for the crystal's own cell, whose atoms were relaxed likewise, but on a k-mesh and with its symmetry kept. That narrowed the gap by 0.01 eV. DD-RSH-CAM's share of exact exchange falls from 100% at short range to 8% at long range, which is the inverse of the crystal's electronic permittivity, and is half way between at 0.4 Å.", "At each structure's end our DFT code searched for a lower electronic state, with the net spin free. The atoms were held in that search, so it can miss a state that is lower only once they have moved. At a charge of +3 it found a state 0.58 eV lower, with a net moment of 2.0 μB, which isn't counted, since a carrier is in a band or a wide orbital there, which gains too much by exchange with itself in so small a cell. At a charge of −3 it found a state 0.12 eV lower, with a net moment of 4.0 μB, which isn't counted, since a carrier is in a band or a wide orbital there, which gains too much by exchange with itself in so small a cell.", "With r²SCAN+rVV10, VASP also relaxed the states that are stable or nearly so in a larger supercell, of 96 atoms whose images lie 15.0 Å apart, and corrected them likewise. That changed their energies by +0.14 eV at +1, +0.15 eV at 0 and +0.15 eV at −1. In that cell they and the perfect crystal were last relaxed with four k-points in place of one, which by itself changed their energies by up to 0.12 eV. DD-RSH-CAM wasn't run in that cell, and its energies at those charges are given the same changes. Any other charge takes the change of the nearest one that was repeated.", "As the Fermi level rises through the gap, the defect's charge goes from +1 to 0, then −1. (+1/0) lies 0.44 eV above the valence-band top and 0.72 eV below the conduction-band bottom. (0/−1) lies 0.88 eV above the valence-band top and 0.28 eV below the conduction-band bottom.", "Counting from the valence-band top, the study from r²SCAN+rVV10's energies, in HSE06's gap of 1.1 eV, has (+1/0) at 0.65 eV; (0/−1) at 1.02 eV. That puts (+1/0) 0.45 eV and (0/−1) 0.07 eV below HSE06's conduction-band bottom.", "At a charge of +1, with two unpaired electrons and 87% of the atoms' spin on one Mo, it has 4 Sb at 2.67 Å, where Ga had 4 Sb at 2.66 Å. At a charge of 0, with three unpaired electrons and 88% of the atoms' spin on one Mo, it has 4 Sb at 2.70 Å, where Ga had 4 Sb at 2.66 Å. At a charge of −1, with four unpaired electrons and 80% of the atoms' spin on one Mo, it has 4 Sb at 2.70 to 2.73 Å, where Ga had 4 Sb at 2.66 Å.", "The defect's own relaxation in DD-RSH-CAM gained 0.03 eV at +3, 0.01 eV at +1, 0.01 eV at 0, 0.02 eV at −1, 0.01 eV at −2 and 0.02 eV at −3.", "At a charge of +1 the defect can capture an electron from the conduction-band bottom, which frees 0.72 eV. The atoms then move, by 4.3 amu^½ Å in mass-weighted distance, and give 0.17 eV to phonons, so the emission peaks at 0.56 eV. By the forces that set off that motion, the phonons' mean energy is 18 meV, and so the Huang–Rhys factor is 9.2. That makes the band 0.13 eV wide at half its height in the cold, and 0.22 eV at 300 K. The two states' parabolas cross 0.47 eV up, which is the classical barrier to capture without light. Any error in DD-RSH-CAM's gap passes into these energies. Stiff modes rule the phonons' mean energy, so the Huang–Rhys factor is a lower bound. This isn't the light of a transition within Mo's own d or f shells, which wasn't calculated. This hybrid's light, as it's calculated here, wasn't checked against measurement.", "Where Mo has a partly filled d or f shell, its levels are less sure, since its starting structures and spins come from semilocal functionals, and a hybrid too can misplace such a shell."]}, "run_times": ["HSE06 single point, with a search for lower states, in our DFT code, 2 runs (48 atoms): 128 to 419 s each on 8 vCPUs (AMD EPYC).", "HSE06 relaxation, with a search for lower states, in our DFT code, 12 runs (48 atoms): 73 to 1,291 s each on 8 vCPUs (AMD EPYC, Intel Xeon).", "HSE06 band edges of the host in our DFT code (4 atoms): 7 s on 16 vCPUs (AMD EPYC).", "HSE06 relaxation of the host's own cell in our DFT code (4 atoms): 20 s on 8 vCPUs (Intel Xeon).", "HSE06 band edges of the host in our DFT code (4 atoms): 28 s on 8 vCPUs (Intel Xeon).", "DD-RSH-CAM single point, with a search for lower states, in our DFT code, 2 runs (48 atoms): 149 to 950 s each on 8 vCPUs (AMD EPYC, Intel Xeon).", "DD-RSH-CAM relaxation, with a search for lower states, in our DFT code, 12 runs (48 atoms): 109 to 3,981 s each on 8 vCPUs (AMD EPYC, Intel Xeon).", "DD-RSH-CAM band edges of the host in our DFT code (4 atoms): 7 s on 16 vCPUs (AMD EPYC).", "DD-RSH-CAM relaxation of the host's own cell in our DFT code (4 atoms): 11 s on 8 vCPUs (AMD EPYC).", "DD-RSH-CAM band edges of the host in our DFT code (4 atoms): 43 s on 8 vCPUs (Intel Xeon).", "HSE06 single point of a reference in our DFT code, 2 runs (1 to 4 atoms): 11 to 23 s each on 8 vCPUs (AMD EPYC).", "r²SCAN+rVV10 single point, with a search for lower states, in our DFT code, 4 runs (48 atoms): 68 to 301 s each on 8 vCPUs (AMD EPYC, Intel Xeon).", "r²SCAN+rVV10 single point of a reference in our DFT code, 2 runs (1 to 4 atoms): 4 s each on 8 vCPUs (AMD EPYC)."]}